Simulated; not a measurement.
{"property": "migration barrier of a dopant or an impurity", "host": "Al2O3", "host_structure": "corundum", "guest": "Zr", "defect": "interstitial Zr", "charge": 2, "unpaired_electrons": 0, "choice_of_charge": "A rough first look in r²SCAN tried the charges +4, +3 and +2. This one was taken as the lowest of those over part of the gap. It needn't be the stable one at a given Fermi level.", "definition": "The highest point of the lowest path that was found on which the guest can travel without end in at least one direction, counted from the defect's lowest form (a form is a relaxed local minimum), at a fixed charge and spin. As for diffusion in equilibrium, the path needn't pass through that form, though a guest that starts there has to get out of it first. The guest may take a host atom's site while that atom stays beside it (within 3.3 Å for the lowest form, unless the path has a lower one, and about 4.7 Å on the way, or 0.3 Å more in the larger cell). It leaves out the energy to form the defect, and any trapping at others.", "method": "Plane-wave PAW DFT in our DFT code, on the host's r²SCAN lattice, with the supercell fixed and all atoms free. Forms were relaxed from many starts and joined by climbing-image elastic bands, in r²SCAN at 420 eV, in 80 sites with one mean-value k-point. The search then went on from its low forms and hops in 270 sites with the Γ point. In all it took 275 relaxations and 264 bands in r²SCAN. r²SCAN's barrier is from single points on the deciding structures, at 520 eV with one mean-value k-point. HSE06's adds to each of those the change from r²SCAN to HSE06 in the 80-site cell, where both relaxed the forms and the bands. HSE06 had no search of its own. The barrier has no spin polarisation. Single points at 420 eV, with the searches' k-points, then tested the lowest form and the highest saddle against r²SCAN's triplet and, if that lay under 2.5 eV above, against a start with opposite spins. Warnings about magnetism can come from those. A charged cell has a uniform background, and no correction, which would nearly cancel in a barrier. There is no zero-point, thermal, spin–orbit or added dispersion term.", "known_errors": "Against measured barriers of interstitials, r²SCAN missed 13 in covalent semiconductors, mostly silicon, by 0.11 eV on average (at worst 0.75 too low); 5 of H, Li and He in TiO₂, SnO₂ and In₂O₃ by 0.42 eV on average (at worst 1.15 too low); and 10 loosely measured ones, most in nitrides, by 0.43 eV on average (at worst 1.15 too low). HSE06 did about as well. None was of a halogen or in HfO₂, ZrO₂ or Al₂O₃, and a measured barrier can include trapping or be along a harder direction. The search can miss a lower form or path. A second one, with other random starts and twice the effort, moved 3 of 97 barriers by over 0.1 eV. VASP, on the same structures, came within 0.02 eV of 18 r²SCAN barriers of closed-shell defects in hosts with a gap, on average, and 0.11 at worst.", "migration_barrier_eV": {"r2SCAN": 2.94, "HSE06": 2.86}, "r2SCAN_barrier_is_for_travel": "along [0 0 1]", "directions": {"about": "These are r²SCAN's as relaxed, and those by extent count from form A. Directions and planes are in the conventional cell, and stand for their equivalents, which together may span more dimensions than one path does. All but the lowest had a lighter search, and so are upper bounds.", "r2SCAN_barriers_by_extent_of_travel_eV": {"along [0 0 1]": 2.94, "in all three dimensions": 3.3}}, "path": {"about": "Structures and energies here are r²SCAN's as relaxed, before the final single points, and energies count from form A. A letter stands for all of a form's copies by symmetry, and a hop may be taken either way. Up to five of the lowest forms are listed, with those on the path. Other atoms than those named may lie well off their sites.", "forms": {"A": {"r2SCAN_energy_eV": 0.0, "is": "Zr 0.7 Å from a site of Al, with a displaced Al atom 2.5 Å from it. Nearest to the guest are 3 O at 1.98 Å and 3 O at 2.36 Å."}, "B": {"r2SCAN_energy_eV": 0.14, "is": "Zr 0.3 Å from a site of Al, with a displaced Al atom 3.1 Å from it. Nearest to the guest are 6 O at 2.03 to 2.27 Å."}, "C": {"r2SCAN_energy_eV": 0.42, "is": "Zr between the sites. Nearest to the guest are 6 O at 2.12 Å and 2 Al at 2.36 Å."}, "D": {"r2SCAN_energy_eV": 0.55, "is": "Zr on a site of Al, with a displaced Al atom 2.7 Å from it. Nearest to the guest are 6 O at 2.01 to 2.26 Å."}, "E": {"r2SCAN_energy_eV": 0.76, "is": "Zr 0.4 Å from a site of Al, with a displaced Al atom 3.0 Å from it. Nearest to the guest are 6 O at 2.04 to 2.27 Å."}, "F": {"r2SCAN_energy_eV": 2.09, "is": "Zr 0.8 Å from a site of Al, with a displaced Al atom 2.6 Å from it. Nearest to the guest are 3 O at 1.98 to 2.07 Å."}}, "hops": [{"hop": 1, "between": ["A", "D"], "largest_moves": "Al by 2.9 Å, Al by 1.8 Å and Zr by 0.8 Å", "r2SCAN_energies_along_it_eV": [0.0, 0.99, 1.29, 1.35, 2.23, 2.94, 2.51, 2.13, 1.78, 1.1, 0.55], "is_the_highest": true, "its_moments_or_occupations_change_on_the_way": true}, {"hop": 2, "between": ["F", "D"], "largest_moves": "Zr by 0.8 Å", "r2SCAN_energies_along_it_eV": [2.09, 2.26, 1.37, 1.16, 0.8, 0.55]}, {"hop": 3, "between": ["C", "F"], "largest_moves": "Al by 2.3 Å and Zr by 1.1 Å", "r2SCAN_energies_along_it_eV": [0.42, 0.52, 1.33, 2.0, 2.13, 2.36, 2.19, 2.09]}, {"hop": 4, "between": ["A", "A"], "largest_moves": "Al by 1.2 Å, Al by 1.2 Å and Zr by 1.2 Å", "r2SCAN_energies_along_it_eV": [0.0, 0.51, 1.03, 0.51, 0.0]}], "a_sequence_of_hops_that_repeats": [1, 2, 3, 3, 2, 1, 4], "at_the_highest_saddle": "Nearest to the guest are 6 O at 2.08 to 2.22 Å and 1 Al at 2.41 Å."}, "other_spins_with_energies_over_this_lowest_form": [{"unpaired_electrons": 2, "lowest_form_eV": {"r2SCAN_in_the_smaller_cell": 0.26}, "top_of_its_path_eV": {"r2SCAN_in_the_smaller_cell": 3.06}}], "r2SCAN_as_relaxed_by_sites_in_the_supercell_eV": {"80": 2.73, "270": 2.94, "80, for the larger cell's form and saddle": 2.73}, "structures": {"about": "The cells are the host's r²SCAN ones. The atoms are those within 4.5 Å of the guest, in Å from it, as r²SCAN relaxed them. The saddle needn't lie beside the lowest form.", "space_group": "R-3c (167)", "conventional_cell_ang": [[4.759, 0.0, 0.0], [-2.379, 4.121, 0.0], [0.0, 0.0, 12.995]], "supercell_ang": [[-7.138, -12.364, 0.0], [-7.138, 12.364, 0.0], [0.0, -8.242, -12.995]], "lowest_form": ["Zr 0.00 0.00 0.00", "O -0.93 1.65 -0.57", "O -0.96 -1.63 -0.57", "O 1.89 -0.01 -0.57", "O 0.77 1.49 1.65", "O 0.91 -1.41 1.65", "O -1.68 -0.08 1.65", "Al 0.00 0.00 -2.49", "Al 0.00 0.00 2.50", "Al -2.51 -1.49 0.25", "Al -0.03 2.92 0.25", "Al 2.54 -1.43 0.25", "Al 2.47 1.40 -1.48", "Al -2.44 1.44 -1.48", "Al -0.03 -2.84 -1.48", "O -3.28 0.00 -0.59", "O 1.64 2.84 -0.59", "O 1.64 -2.84 -0.59", "O -1.73 0.12 -2.87", "O 0.97 1.44 -2.87", "O 0.76 -1.56 -2.87", "O -1.46 2.81 1.64", "O -1.71 -2.67 1.64", "O 3.16 -0.14 1.64", "Al 2.47 1.40 2.40", "Al -0.02 -2.84 2.40", "Al -2.45 1.44 2.40", "O -0.81 1.28 3.68", "O 1.52 0.06 3.68", "O -0.71 -1.34 3.68", "Al -2.47 -1.38 2.91", "Al 0.04 2.83 2.91", "Al 2.43 -1.45 2.91", "O -1.47 -2.79 -2.82", "O 3.15 0.12 -2.82", "O -1.68 2.67 -2.82", "O -3.16 2.92 -0.61", "O -0.95 -4.19 -0.61", "O 4.11 1.28 -0.61", "O -3.18 -2.94 -0.59", "O -0.95 4.23 -0.59", "O 4.14 -1.29 -0.59", "O 3.12 -2.66 1.57", "O 0.74 4.03 1.57", "O -3.86 -1.37 1.57"], "highest_saddle": ["Zr 0.00 0.00 0.00", "O -0.93 1.61 -0.92", "O -1.58 0.11 1.36", "O -0.71 -1.74 -0.94", "O 0.93 1.34 1.36", "O 1.08 -1.45 1.13", "O 2.05 0.09 -0.84", "Al 0.97 -0.17 -2.20", "Al 0.06 0.10 2.69", "Al -2.39 1.48 0.40", "Al 0.08 -2.93 0.36", "Al 2.56 1.46 0.43", "Al 2.60 -1.51 -0.20", "O -2.97 0.12 -0.96", "Al -2.31 -1.41 -1.83", "O 1.79 2.61 -0.96", "Al 0.11 2.82 -1.79", "O 1.57 -2.81 -0.93", "Al -2.33 -1.38 2.09", "O -1.54 -2.86 1.23", "O 0.91 1.38 -3.08", "O -1.53 -0.10 -3.16", "O -1.55 2.90 1.24", "Al -2.28 1.40 -2.29", "Al 0.10 2.83 2.09", "O 3.37 -0.07 1.19", "Al 0.07 -2.85 -2.31", "Al 2.51 -1.38 2.30", "O -0.79 -1.36 3.36", "O 0.84 -1.43 -3.34", "O -0.65 1.55 3.43", "O 1.73 -0.11 3.42", "Al 2.76 1.49 -2.29", "O -3.06 2.69 -0.94", "O -0.62 -4.12 -0.95", "Al -0.06 -0.03 -4.31", "O -3.94 -1.26 1.21", "O -3.21 -2.76 -0.96", "O -3.98 1.29 1.22", "O 3.24 -2.74 1.11", "O -1.32 2.75 -3.16", "O 4.04 1.44 -0.93", "O -1.58 -2.66 -3.16", "O -0.62 4.28 -0.96", "O 1.04 4.14 1.20", "O 1.06 -4.17 1.24", "O 3.15 0.00 -3.21"]}, "warnings_in_any_run_including_those_set_aside": {"cutoff_below_recommended": "The cutoff of 420 eV is below the recommended 500 eV.", "changed_orbitals": "An atom's p, d or f electrons moved to other orbitals or atoms between two SCF runs.", "neb_electronic_states": "The barrier may be based on energies from two different electronic states.", "neb_end_point": "The last end point is at least 0.537 eV higher than another geometry on the same side of the energy maximum, so the barrier from this end point is underestimated.", "changed_spin": "The magnetic moment of an atom or the cell changed by 0.3 Bohr magnetons between two SCF runs.", "lost_moment": "An atom or the cell lost its initial magnetic moment."}, "run_times": ["a first look at one charge, with several r²SCAN relaxations side by side, in our DFT code (81 atoms): 252 s on 16 vCPUs (AMD EPYC).", "a stretch of the search, which is many r²SCAN relaxations and elastic bands, in our DFT code, 6 runs (81 to 271 atoms): 1,561 to 7,546 s each on 16 vCPUs (AMD EPYC).", "r²SCAN single point, in our DFT code, 6 runs (81 atoms): 9 to 16 s each on 16 vCPUs (AMD EPYC).", "r²SCAN single point, at the higher cutoff and on the finer mesh, in our DFT code, 4 runs (271 atoms): 40 to 55 s each on 16 vCPUs (AMD EPYC).", "relaxations in r²SCAN and then in HSE06, in our DFT code, 2 runs (81 atoms): 48 to 54 s each on 16 vCPUs (AMD EPYC, Intel Xeon).", "elastic bands in r²SCAN and then in HSE06, with their ends' relaxations, in our DFT code, 2 runs (81 atoms): 283 to 512 s each on 16 vCPUs (AMD EPYC).", "HSE06 single point, in our DFT code (81 atoms): 28 s on 16 vCPUs (AMD EPYC).", "r²SCAN single points that test a closed shell against spin-polarised states, in our DFT code (271 atoms): 196 s on 16 vCPUs (AMD EPYC).", "r²SCAN and HSE06 single points that test a closed shell against spin-polarised states, in our DFT code, 2 runs (81 atoms): 180 to 183 s each on 16 vCPUs (AMD EPYC)."]}